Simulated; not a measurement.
{"material": "Pm-3m YbIn(100) on Fm-3m ZrN(100)", "family": "joints between two conductors", "design": {"substrate": "ZrN", "film": "YbIn", "fit": 1}, "method": "One abrupt interface between two stoichiometric slabs in vacuum, at 0 K, with the film strained to the substrate. Indices are on the axes of each space group's standard setting. Each crystal was relaxed beforehand in r²SCAN+rVV10 in VASP. The learned potential PET-MAD ranked its faces and endings, and with D3 chose the arrangement, and but for magnetic metals and some other magnets set the film's thinning and inner displacements and each slab's far face, which DFT holds as they are. r²SCAN+rVV10 in our DFT code (PAW, 480 eV, dipole correction) relaxed up to 6 Å on each side of the interface, and the same atoms of each slab alone, for up to three pairs of endings. The values are those of the pair with the highest work of separation less the cost of its two cuts, which is the potential's less what the bare slabs gain in DFT.", "check_against_measurements": {"summary": "The works were compared with published values for 30 pairs. The 6 pairs of solid elements, whose values rest on estimated surface energies, were 0.27 J/m² off (root mean square), but the 24 of a metal on a carbide, nitride or boride, mostly measured as liquid drops and then raised by 28% (the median by which the solid metals' calculated surface energies exceed their liquids' measured surface tensions), were 1.3 J/m² too high on average, and their differences hardly beat predicting none (1.15 against 1.26 J/m²). The work functions of 41 faces, nearly all of elements, were 0.31 eV off, and 0.11 eV too low on average. Works between other compounds, and the distance, are unchecked. About a fifth of the library was added after this comparison: most of its magnets, ordered alloys and semimetals, every crystal of over 24 atoms, and those with Pr, Nd or a noble gas.", "properties": {"work of separation": {"bar": "missed, with an error in a change of 1.18 J/m², against a bar of 0.45 and 1.44 for predicting no change", "least_change_taken_as_resolved": "1.45 J/m²"}, "contact potential": {"bar": "missed, with an error in a change of 0.41 eV, against a bar of 0.30 and 0.82 for predicting no change", "least_change_taken_as_resolved": "0.45 eV"}}}, "warnings": ["Nothing tests how far the two crystals would react in time, or whether this interface could be grown. Other faces, endings or oxygen contents can give very different values."], "substrate": {"formula": "ZrN", "space_group": "Fm-3m", "lattice_lengths_A": [4.58, 4.58, 4.58], "face": "(100)", "cells_in_the_ending": 1, "outer_planes_before_relaxing": "ZrN, ZrN at 2.3 Å", "on_the_relaxed_bare_face": "each element's outermost atom lies at a depth of 0.0 Å for N and 0.1 Å for Zr", "bare_work_function_eV": 2.12}, "film": {"formula": "YbIn", "space_group": "Pm-3m", "lattice_lengths_A": [3.741, 3.741, 3.741], "face": "(100)", "cells_in_the_ending": 1, "outer_planes_before_relaxing": "In, Yb at 1.9 Å", "on_the_relaxed_bare_face": "each element's outermost atom lies at a depth of 0.0 Å for In and 1.6 Å for Yb", "note": "The lattice lengths are the unstrained crystal's, and the bare levels the strained film's.", "bare_work_function_eV": 4.08}, "fit": "4 cells of YbIn(100) on 5 of ZrN(100), with [001] along [01-3], in 52.4 Å² and 92 atoms; the film is strained by −3.2% and −3.2% in the plane and +5.2% along its normal", "values": {"work_of_separation_J_per_m2": 1.43, "shortest_distance_across_A": 2.61, "contact_potential_eV": 1.96}, "standard_errors": {"work_of_separation_J_per_m2": 0.02, "contact_potential_eV": 0.45, "shortest_distance_across_A": 0.02}, "definitions": {"work_of_separation_J_per_m2": "The energy to part the interface into two relaxed slabs, with the film still strained.", "shortest_distance_across_A": "The shortest distance between an atom of the substrate and one of the film.", "contact_potential_eV": "The film's work function less the substrate's, on the bare faces that join.", "standard_errors": "Rough allowances for tied endings, a field in a slab, charge in r²SCAN's bands or a semimetal's gap on the k-mesh. They aren't statistical, and leave out the method's own error."}, "search": ["the learned potential PET-MAD, with D3's dispersion, relaxed 32 placings of 2 pairs of endings, and has a work of separation of 1.43 J/m² for this one", "ZrN ends, before relaxing and in one cell of its face, in ZrN, ZrN at 2.3 Å", "YbIn ends, before relaxing and in one cell of its face, in In, Yb at 1.9 Å", "the potential has no spin, and was given Ca in place of Yb"], "other_endings": ["in the same DFT with YbIn ending in Yb, In at 1.9 Å, which ranks 0.01 J/m² behind: contact potential +1.05 eV and work of separation 1.48 J/m², with a bare work function of 3.18 eV for YbIn and Yb–N nearest across (its joined cell's furthest atom, of Yb, moved 0.70 Å)", "another pair of endings ties with the first, in this ranking or in the potential's alone, so its values could have come first"], "bonding": "shortest distance across 2.61 Å (In–N, the film's atom first); contacts within 1.17 times their covalent radii and 0.7 Å of both atoms' shortest: In–Zr 15.3 per nm² at 3.00–3.65 Å", "structure": {"cell_A": [[3.239, 6.477, 0.0], [-6.477, 3.239, 0.0], [0.0, 0.0, 43.2]], "symbols": "Zr N Zr N Zr N Zr N Zr N Zr N Zr N Zr N Zr N Zr N Zr N Zr N Zr N Zr N Zr N Zr N Zr N Zr N Zr N Zr N Zr N Zr N Zr N Zr N Zr N Zr N Zr N Zr N Zr N Zr N Yb In Yb In Yb In Yb In Yb In Yb In Yb In Yb In Yb In Yb In Yb In Yb In Yb In Yb In Yb In Yb In", "substrate_atoms": 60, "positions_from_the_learned_potential_A": [[-1.62, 4.86, 7.69], [-3.23, 6.48, 7.49], [-3.24, 3.24, 9.87], [-1.62, 4.86, 9.84], [-1.62, 4.86, 12.15], [-0.0, 3.24, 12.15], [-3.24, 3.24, 14.44], [-1.62, 4.86, 14.44], [-1.62, 4.86, 16.72], [-3.24, 3.24, 16.79], [-3.26, 3.27, 19.02], [-1.62, 4.84, 18.97], [-1.62, 8.1, 7.69], [-6.47, 3.24, 7.49], [-3.24, 6.48, 9.87], [-1.62, 8.1, 9.84], [-1.62, 8.1, 12.15], [-0.0, 6.48, 12.15], [-3.24, 6.48, 14.44], [-1.62, 8.1, 14.44], [-1.63, 8.09, 16.71], [-3.24, 6.48, 16.81], [-3.24, 6.48, 19.08], [-1.63, 8.11, 18.97], [-4.86, 4.86, 7.69], [0.0, 3.24, 7.49], [-3.24, 9.71, 9.87], [-4.86, 4.86, 9.84], [-4.86, 4.86, 12.15], [-3.24, 3.24, 12.15], [0.0, 0.0, 14.44], [-4.86, 4.86, 14.44], [-4.85, 4.86, 16.71], [-3.24, 9.71, 16.78], [-3.2, 9.69, 19.02], [-4.84, 4.84, 18.96], [1.62, 4.86, 7.69], [0.0, 6.48, 7.49], [-0.0, 3.24, 9.87], [1.62, 4.86, 9.84], [1.62, 4.86, 12.15], [-3.24, 6.48, 12.15], [0.0, 3.24, 14.44], [1.62, 4.86, 14.44], [1.61, 4.85, 16.72], [-0.0, 3.24, 16.83], [-0.02, 3.16, 19.08], [1.62, 4.87, 18.97], [-1.62, 1.62, 7.69], [-3.23, 3.24, 7.49], [-0.0, 6.48, 9.87], [-1.62, 1.62, 9.84], [-1.62, 1.62, 12.15], [-0.0, 0.0, 12.15], [0.0, 6.48, 14.44], [-1.62, 1.62, 14.44], [-1.62, 1.62, 16.71], [0.0, 6.48, 16.83], [0.01, 6.56, 19.07], [-1.62, 1.62, 18.94], [-0.82, 3.29, 35.71], [1.61, 4.1, 33.75], [-0.82, 3.29, 31.63], [1.61, 4.1, 29.56], [-0.82, 3.29, 27.6], [1.93, 4.09, 25.49], [-0.69, 3.32, 23.92], [1.5, 4.66, 21.37], [0.8, 6.53, 35.71], [-0.01, 0.86, 33.75], [0.8, 6.53, 31.63], [-0.01, 0.87, 29.56], [0.8, 6.53, 27.6], [0.18, 0.59, 25.36], [0.66, 6.48, 23.88], [-0.43, 0.93, 21.85], [-4.06, 4.91, 35.71], [-1.63, 5.72, 33.75], [-4.06, 4.91, 31.63], [-1.63, 5.72, 29.56], [-4.06, 4.91, 27.6], [-1.95, 5.75, 25.48], [-4.17, 5.09, 23.0], [-1.52, 5.13, 21.39], [-2.44, 8.15, 35.71], [-3.25, 2.48, 33.75], [-2.44, 8.15, 31.63], [-3.25, 2.48, 29.56], [-2.44, 8.15, 27.6], [-3.46, 2.74, 25.34], [-2.35, 7.99, 22.99], [-2.86, 2.46, 21.92]], "relaxed_positions_A": [[-1.62, 4.86, 7.69], [-3.23, 6.48, 7.49], [-3.24, 3.24, 9.87], [-1.62, 4.86, 9.84], [-1.62, 4.86, 12.15], [0.0, 3.24, 12.15], [-3.24, 3.24, 14.44], [-1.62, 4.86, 14.44], [-1.61, 4.87, 16.75], [-3.24, 3.24, 16.78], [-3.26, 3.26, 19.04], [-1.62, 4.83, 18.97], [-1.62, 8.1, 7.69], [-6.47, 3.24, 7.49], [-3.24, 6.48, 9.87], [-1.62, 8.1, 9.84], [-1.62, 8.1, 12.15], [0.0, 6.48, 12.15], [-3.24, 6.48, 14.44], [-1.62, 8.1, 14.44], [-1.63, 8.09, 16.72], [-3.24, 6.48, 16.8], [-3.24, 6.48, 19.11], [-1.64, 8.1, 18.95], [-4.86, 4.86, 7.69], [0.0, 3.24, 7.49], [-3.24, 9.71, 9.87], [-4.86, 4.86, 9.84], [-4.86, 4.86, 12.15], [-3.24, 3.24, 12.15], [0.0, 0.0, 14.44], [-4.86, 4.86, 14.44], [-4.85, 4.87, 16.72], [-3.24, 9.72, 16.78], [-3.21, 9.7, 19.04], [-4.84, 4.86, 18.95], [1.62, 4.86, 7.69], [0.0, 6.48, 7.49], [-0.0, 3.24, 9.87], [1.62, 4.86, 9.84], [1.62, 4.86, 12.15], [-3.24, 6.48, 12.15], [0.0, 3.24, 14.44], [1.62, 4.86, 14.44], [1.61, 4.85, 16.75], [-0.0, 3.24, 16.82], [-0.01, 3.18, 19.11], [1.62, 4.89, 18.98], [-1.62, 1.62, 7.69], [-3.23, 3.24, 7.49], [-0.0, 6.48, 9.87], [-1.62, 1.62, 9.84], [-1.62, 1.62, 12.15], [0.0, 0.0, 12.15], [0.0, 6.48, 14.44], [-1.62, 1.62, 14.44], [-1.62, 1.62, 16.73], [0.0, 6.48, 16.82], [0.01, 6.54, 19.11], [-1.62, 1.62, 18.94], [-0.81, 3.27, 35.7], [1.62, 4.08, 33.74], [-0.81, 3.27, 31.61], [1.62, 4.08, 29.55], [-0.81, 3.27, 27.58], [1.82, 4.04, 25.55], [-0.69, 3.3, 23.85], [1.5, 4.45, 21.55], [0.81, 6.51, 35.7], [0.0, 0.84, 33.74], [0.81, 6.51, 31.61], [0.0, 0.84, 29.55], [0.81, 6.51, 27.58], [0.13, 0.72, 25.49], [0.7, 6.47, 23.84], [-0.33, 0.91, 21.88], [-4.05, 4.89, 35.7], [-1.62, 5.7, 33.74], [-4.05, 4.89, 31.61], [-1.62, 5.7, 29.55], [-4.04, 4.89, 27.58], [-1.81, 5.74, 25.54], [-4.1, 4.98, 23.2], [-1.51, 5.31, 21.56], [-2.43, 8.13, 35.7], [-3.24, 2.46, 33.74], [-2.43, 8.12, 31.61], [-3.23, 2.46, 29.55], [-2.42, 8.13, 27.58], [-3.37, 2.58, 25.48], [-2.38, 8.04, 23.19], [-2.91, 2.4, 21.9]], "largest_force_eV_per_A": 0.013}, "run_times": ["structure search with the learned potential PET-MAD and D3 (92 atoms): 115 s on 16 vCPUs (AMD EPYC).", "r²SCAN+rVV10 relaxation of a slab in our DFT code, 4 runs (32 to 92 atoms): 323 to 1,702 s each on 16 vCPUs (AMD EPYC, Intel Xeon).", "r²SCAN+rVV10 single point of a slab in our DFT code, 2 runs (92 atoms): 286 to 513 s each on 60 vCPUs (AMD EPYC).", "r²SCAN+rVV10 relaxation of a slab in our DFT code (60 atoms): 50 s on 16 vCPUs (AMD EPYC).", "r²SCAN+rVV10 single point of a slab in our DFT code (60 atoms): 105 s on 16 vCPUs (AMD EPYC).", "r²SCAN+rVV10 single point of a slab in our DFT code, 2 runs (32 atoms): 497 to 743 s each on 16 vCPUs (Intel Xeon)."]}